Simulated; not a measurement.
{"formula": "Zr2ON2", "space_group": "C2/m", "property": "refractive index and optical absorption", "method": {"name": "r²SCAN by independent particles, moved to HSE06's gap, without excitons, local fields, phonons or spin–orbit coupling", "program": "dft", "known_error": "In our tests on 54 crystals with direct gaps over 1.2 eV, it missed the refractive index measured below the gap by 3% on average, while Abbe numbers were about a quarter too high, and absorption near the edge was often only half the measured."}, "notes": ["The onsets share the error of HSE06's gap. In our tests on 150 semiconductors to which it gave 1 to 4 eV, HSE06 missed the measured gap by 0.3 eV on average, and was up to about 1 eV too narrow in ionic ones.", "Coordinates of k are in the reciprocal axes of the conventional cell.", "The remaining notes are on the crystal's structure and ground state.", "The gap in r²SCAN is typically 20 to 30% too narrow, by our tests."], "values": {"refractive_index_at_long_wavelengths": 2.56, "electronic_permittivity": 6.55, "refractive_index_at_589_nm": 2.72, "refractive_index_at_589_nm_by_polarisation": {"at 40° from c": 2.45, "at 14° from a": 2.61, "along b": 3.08}, "birefringence_at_long_wavelengths": 0.468, "birefringence_at_589_nm": 0.63, "abbe_number": 11, "onset_of_direct_absorption_at_1_per_μm_eV": 3.04, "onset_above_band_gap_eV": 0.22, "onset_of_direct_absorption_at_10_per_μm_eV": 3.37, "direct_absorption_at_589_nm_per_μm": 0, "efficiency_of_an_ideal_solar_cell_0.5_μm_thick_by_direct_absorption_percent": 3.7}, "structure": {"cell": {"a": 10.667, "b": 4.249, "c": 6.914, "beta": 116.29}, "sites": [["Zr", "4i", 0.0205, 0, 0.2814], ["Zr", "4i", 0.326, 0, 0.9058], ["O", "4i", 0.1367, 0, 0.6178], ["N", "4i", 0.1586, 0, 0.0424], ["N", "4i", 0.4686, 0, 0.7741]], "relaxed_in": "r²SCAN", "starting_structure": "a calculated one from the Alexandria database"}, "ground_state": {"method": "r²SCAN", "program": "dft", "energy_above_hull_meV_per_atom": 89, "magnetic_order": "none"}, "notes_on_the_results": {"notes": ["Every transition is moved up by 0.71 eV, which makes the least direct gap 3.04 eV, as in HSE06. The band gap in HSE06 is 2.81 eV, and without phonons nothing is absorbed between the two.", "The transition across r²SCAN's least direct gap, at a point near k = (0.8, 0.21, 0), is weak: its Kane energy 2|p|²/m is 0.72 eV, as a mean over polarisations. The first transition at that point whose mean Kane energy is 1 eV or more lies 0.26 eV higher.", "Some polarisation reaches 1 per μm at 3.04 eV, and at 3.53 eV all of them do, a spread of 0.49 eV. The first polarisation lies along b and the last nearly perpendicular to the ab plane, 90° apart.", "Up to 10 eV, the mean ε₂, smoothed by 0.1 eV, has peaks of 5.6 at 3.7 eV, 7.3 at 4.9 eV and 7.1 at 5.7 eV.", "Sunlight (AM1.5G) offers 3.0 mA/cm² above the band gap of 2.81 eV, of which a film 500 nm thick on a mirror, with no reflection at its front, absorbs 1.6 by direct transitions. With only the radiative loss of a perfect absorber with that gap, a film's efficiency would be 3.7%.", "The remaining notes are on the crystal's structure and ground state.", "The crystal lies 89 meV per atom above another structure of this formula, one from the Materials Project in space group P1."]}, "run_times": {"this_property": ["HSE06 single point with band energies (10 atoms, 72 k-points, bands at 4 k-points): 14 s on 16 vCPUs (Intel Xeon).", "r²SCAN single point with independent-particle optics (10 atoms, 108 k-points, 91 bands, k·p interpolation between the k-points): 60 s on 4 vCPUs (Intel Xeon).", "r²SCAN single point with independent-particle optics (10 atoms, 108 k-points, 1 k-point for the optics, 35 empty bands): 16 s on 4 vCPUs (Intel Xeon).", "Together these used 8.8 vCPU-minutes."]}}